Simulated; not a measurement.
{"formula": "C12H22Er2O23", "space_group": "P1", "property": "band gap under pressure", "method": {"name": "r²SCAN+rVV10, from cells of slightly less and more volume with the shape and atoms relaxed, at 0 K", "program": "our DFT code", "known_error": "In our tests of r²SCAN on nine mostly stiff crystals without moments, the gap's dE/d ln V was on average 1.0 eV from the measured one and its dE/dP 7 meV per GPa, though a soft crystal's error per GPa can be many times that; none of those tests used our PAW files with 4f in the core."}, "notes": ["With 4f held in the core, the band edges are those of the other electrons, and the real crystal may have a 4f level between them.", "The remaining notes are on the crystal's structure and ground state.", "Er is calculated as trivalent, with its 4f electrons held in the core, so their moment and levels are left out. Its PAW file is pslibrary's, regenerated with an added f projector that was set by agreement with VASP.", "The gap in r²SCAN+rVV10 is usually too narrow, but the 4f levels that are left out, above all Pr's and Tb's, can really lie inside a wide gap, and make the real one narrower still."], "caution": "Some of these results are doubtful; see the notes after them.", "structure": {"cell": {"a": 5.925, "b": 7.285, "c": 12.824, "alpha": 102.27, "beta": 101, "gamma": 91.17}, "sites": [["Er", "1a", 0.0026, 0.005, -0.0035], ["Er", "1a", 0.0387, 0.6332, 0.3601], ["H", "1a", -0.0712, 0.4041, 0.7618], ["H", "1a", 0.218, 0.663, 0.8968], ["H", "1a", 0.1688, 0.0529, 0.4369], ["H", "1a", 0.1973, 0.0479, 0.7483], ["H", "1a", 0.2951, 0.1766, 0.6148], ["H", "1a", 0.2193, 0.822, 0.1622], ["H", "1a", 0.2882, 0.351, 0.5554], ["H", "1a", 0.4141, 0.8339, 0.9518], ["H", "1a", 0.3737, 0.7743, 0.7452], ["H", "1a", 0.5014, 0.1045, 0.4125], ["H", "1a", 0.5263, 0.1453, 0.2395], ["H", "1a", 0.5248, 0.5843, 0.1156], ["H", "1a", 0.5731, 0.4307, 0.94], ["H", "1a", 0.6182, 0.5122, 0.3996], ["H", "1a", 0.7371, 0.213, 0.6157], ["H", "1a", 0.659, 0.7008, 0.6304], ["H", "1a", 0.8321, 0.3252, 0.191], ["H", "1a", 0.8045, 0.9275, 0.5665], ["H", "1a", 0.9657, 0.288, 0.5942], ["H", "1a", 0.7719, 0.4328, 0.4943], ["H", "1a", 0.8771, 0.5846, 0.8387], ["H", "1a", 0.922, 0.3682, 0.9284], ["C", "1a", 0.1749, 0.2043, 0.2474], ["C", "1a", 0.2223, 0.7554, 0.5787], ["C", "1a", 0.3676, 0.0684, 0.2421], ["C", "1a", 0.3855, 0.8547, 0.683], ["C", "1a", 0.4014, 0.9945, 0.3474], ["C", "1a", 0.5152, 0.1911, 0.0052], ["C", "1a", 0.5335, 0.8162, 0.3432], ["C", "1a", 0.6323, 0.8485, 0.6641], ["C", "1a", 0.66, 0.3662, 0.0053], ["C", "1a", 0.6855, 0.5134, 0.1135], ["C", "1a", 0.7959, 0.9046, 0.774], ["C", "1a", 0.8779, 0.6547, 0.1135], ["O", "1a", -0.0012, 0.1629, 0.1709], ["O", "1a", 0.056, 0.6686, 0.188], ["O", "1a", 0.0527, 0.837, 0.5377], ["O", "1a", 0.1851, 0.9558, 0.3728], ["O", "1a", 0.1954, 0.3432, 0.3249], ["O", "1a", 0.2163, 0.2288, 0.554], ["O", "1a", 0.2521, 0.7985, 0.9178], ["O", "1a", 0.2652, 0.5934, 0.5318], ["O", "1a", 0.3071, 0.2086, 0.0091], ["O", "1a", 0.3082, 0.9261, 0.1452], ["O", "1a", 0.3401, 0.0449, 0.72], ["O", "1a", 0.4269, 0.6724, 0.3541], ["O", "1a", 0.6165, 0.0408, 0.0009], ["O", "1a", 0.6598, 0.9615, 0.5901], ["O", "1a", 0.7399, 0.4381, 0.2076], ["O", "1a", 0.7385, 0.8243, 0.3319], ["O", "1a", 0.7742, 0.8034, 0.8409], ["O", "1a", 0.772, 0.4709, 0.4258], ["O", "1a", 0.8216, 0.3307, 0.6171], ["O", "1a", 0.8551, 0.7421, 0.0391], ["O", "1a", 0.8785, 0.3104, 0.9867], ["O", "1a", 0.9401, 0.0435, 0.799], ["O", "1a", 0.9713, 0.4752, 0.8377]], "relaxed_in": "r²SCAN+rVV10", "starting_structure": "a measured one from the Crystallography Open Database"}, "values": {"gap_slope_with_pressure_meV_per_GPa": -46.6, "gap_slope_with_log_volume_eV": 1.76, "least_direct_gap_slope_with_log_volume_eV": null, "hydrostatic_bulk_modulus_GPa": 37.8}, "ground_state": {"method": "r²SCAN+rVV10", "program": "our DFT code", "energy_above_hull_meV_per_atom": 96, "band_gap_eV": 5.11, "magnetic_order_without_4f_moments": "none"}, "notes_on_the_results": {"notes": ["With 2% less and more volume (steps of 0.02 in ln V), and the shape and atoms relaxed, the pressure changes by +0.79 and −0.72 GPa, which is a bulk modulus of 37.8 GPa. Each 1% of volume changes a by 0.22%, b by 0.28% and c by 0.54%, and the angles too.", "The r²SCAN+rVV10 gap changes by −38 meV when squeezed and by +32 meV when stretched, so dE/d ln V is 1.76 eV and dE/dP is −46.6 meV per GPa.", "The least direct gap changes by −35 meV when squeezed and by +27 meV when stretched. Those make no single slope. The squeezed side alone gives a dE/d ln V of 1.76 eV and the stretched side 1.33, and neither counts as a result."]}, "run_times": {"this_property": ["Our DFT code, r²SCAN+rVV10 relaxation in a fixed cell, 9 runs (59 atoms, 90 k-points): from 70 s (1 step) to 4.5 min (8 steps) on 16 vCPUs (AMD EPYC), summing to 28 min.", "Our DFT code, r²SCAN+rVV10 single point with band energies, 3 runs (59 atoms, 24 k-points): from 19 s (bands at 46 k-points) to 43 s (bands at 63 k-points) on 16 vCPUs (AMD EPYC), summing to 1.7 min.", "Together these used 7.8 vCPU-hours."]}}